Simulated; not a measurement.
{"formula": "Ba3SnO", "space_group": "Imma", "property": "Bader charges", "method": {"name": "r²SCAN+rVV10, with Bader's analysis of the density", "program": "our DFT code", "known_error": "In our tests on over 100 crystals, our DFT code's and VASP's mean charges of an element differed by 0.01 e in the median, and by about 0.3 e at most, in perchlorates, where our DFT code's match a calculation with all the electrons."}, "notes": ["A Bader charge is not an oxidation state: in a salt it's usually smaller, and in an alloy it also counts how the atoms share the space.", "Our own script averages the atoms' charges, and gives any maximum of the density on a bond between two like atoms of a non-metal or metalloid to those atoms.", "Electrons between the atoms, as in an electride, count as an atom's unless the density has a maximum there.", "The values leave out spin–orbit coupling."], "caution": "The crystal's structure or ground state is in some doubt; see the notes after the results.", "values": {"mean_charges_e": {"Ba": 1.22, "Sn": -2.16, "O": -1.49}, "mean_basin_volumes_Å3": {"Ba": 28.9, "Sn": 57.6, "O": 16.2}}, "structure": {"cell": {"a": 7.687, "b": 10.868, "c": 7.695}, "sites": [["Ba", "4e", 0, 0.25, 0.0229], ["Ba", "8g", 0.25, 0.5115, 0.25], ["Sn", "4e", 0, 0.25, 0.5002], ["O", "4a", 0, 0, 0]], "relaxed_in": "r²SCAN+rVV10", "starting_structure": "a calculated one from the Alexandria database"}, "ground_state": {"method": "r²SCAN+rVV10", "program": "our DFT code", "energy_above_hull_meV_per_atom": 0, "magnetic_order": "none"}, "notes_on_the_results": {"notes": ["The remaining notes are on the crystal's structure and ground state.", "The ground state's bands, in r²SCAN+rVV10, touch or overlap only slightly, and that functional can close a real gap."]}, "run_times": {"this_property": ["Our DFT code, r²SCAN+rVV10 single point with Bader charges (10 atoms, 300 k-points): 11 s on 16 vCPUs (AMD EPYC)."]}}